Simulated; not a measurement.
{"material": "amorphous C₄₄Si₃₆H₂₀ at 2.317 g/cm³", "nominal_atomic_percent": {"C": 44.0, "H": 20.0, "Si": 36.0}, "how_its_cells_were_made": "Learned potentials (NEPs) cooled 6 melts of about 118 atoms (starting temperature 3600 to 4000 K) at 7.9 to 34 K/ps, at the stated density. Of several coolings of each, the amorphous one of lowest energy was annealed by the learned potential PET-MAD. The amorphous ones were 6 from the NEP fitted to PBEsol. VASP, in r²SCAN+rVV10 without spin, then relaxed each glass's atoms at 0 K. Springs hindered gas molecules from forming while it was hot. The density is an input. So fast a quench leaves far more dangling bonds than a real film has, and the composition may really crystallise or unmix.", "cells": 6, "density": {"method": "It's an input.", "g_per_cm3": 2.32}, "pressure": {"method": "The static pressure at that density, in r²SCAN+rVV10 by our DFT code.", "known_error": "It was within 1.5 GPa of VASP's in 19 films. It depends on the quench, and isn't a prediction of a deposited film's stress.", "gpa": -5.6}, "thermal_conductivity": {"method": "Calculated by the harmonic theory of Allen and Feldman, in r²SCAN+rVV10 without spin, by our plane-wave PAW DFT code. That relaxed each cell's atoms again at its volume, to 0.003 eV/Å, and found its force constants by perturbation theory, at 500 eV and the k-point (¼, ¼, ¼). They were interpolated to 4×4×4 wavevectors, with the long-ranged forces of the Born charges. Those forces are left out in cells 1, 2, 3, 5 and 6, where the filled and empty levels at that k-point, which may be a defect's, lie within 0.5 eV, and the levels there are smeared by 0.05 eV. A mode's diffusivity sums its couplings to the others by the heat flux, and we gave that sum's delta function a Gaussian's standard deviation of 1.7 to 1.8 meV, which is four spacings of the lower half of the modes. The modes have Bose–Einstein statistics, and the structure is frozen at every temperature. Anharmonicity, the long free paths of sound waves, any electrons' heat and a film's interfaces are left out.", "known_error": "It failed its check, and can read far too low. For 17 films of silicon nitride, silicon and carbon at room temperature, it gave a median 0.7 of the measured value, and 0.4 to 1.0 for eight in ten. It told them apart no better than one constant does. Hydrogenated silicon came out at a third of the measured value, and a bulk diamond-like carbon at under a tenth. Three carbon films read 0.8 to 1.5 at room temperature, and 0.4 to 0.9 at 100 K.", "numerical_tests": "In tests on ten networks' cells, more k-points moved the value at 300 K by 1% or less, and the Born charges' forces by up to 3%. Twice the atoms raised silicon's by 11%. VASP's force constants, with our own sum, agreed within about 1% in one cell.", "cautions": ["Some of these results are doubtful; see the notes after them."], "at_300_k_w_per_m_k": 0.988, "its_standard_error_over_the_cells": 0.03, "by_cell_at_300_k_w_per_m_k": {"1": 0.929, "2": 0.982, "3": 0.953, "4": 1.01, "5": 1.1, "6": 0.95}, "thermal_diffusivity_at_300_k_mm2_per_s": 0.52, "by_temperature_w_per_m_k": {"100 K": 0.407, "150 K": 0.632, "200 K": 0.794, "250 K": 0.907, "300 K": 0.988, "400 K": 1.09, "500 K": 1.14, "600 K": 1.18}, "notes_on_the_results": {"cautions": ["In cell 5, halving or doubling the Gaussian changes the value at 300 K by 12%.", "In every cell, halving or doubling the Gaussian changes the value at 100 K by 17 to 25%."]}}, "minimum_thermal_conductivity": {"method": "Cahill and Pohl's formula, for comparison, with the speeds of sound from Voigt's averages of VASP's r²SCAN+rVV10 elastic constants. For those a learned potential proposed how the ions follow a strain.", "known_error": "For 17 films, the value at 300 K was a median 0.75 of the measured one, and 0.55 to 1.5 for eight in ten. It told them apart no better than one constant does.", "longitudinal_and_transverse_speeds_km_per_s": [9.29, 5.88], "at_300_k_w_per_m_k": 1.6, "at_high_temperature_w_per_m_k": 2.3}, "thermodynamics": {"method": "Our harmonic sums over the same r²SCAN+rVV10 modes of our DFT code, at constant volume.", "known_error": "They weren't checked against measurements. They leave out anharmonicity, expansion, the glass transition and the configurational entropy.", "heat_capacity_j_per_g_k": {"100 K": 0.173, "150 K": 0.35, "200 K": 0.526, "250 K": 0.684, "300 K": 0.82, "400 K": 1.02, "500 K": 1.15, "600 K": 1.24}, "vibrational_entropy_at_300_k_j_per_k_and_mole_of_atoms": 8.94, "zero_point_energy_mev_per_atom": 139.0}, "vibrations": {"method": "Our sums over the same harmonic r²SCAN+rVV10 modes and Allen–Feldman diffusivities of our DFT code, with the cells pooled. A participation ratio is 1 where all atoms share a mode's energy equally.", "known_error": "They weren't checked against measurements. In four cells of various glasses, VASP's wavenumbers agreed within about 5 cm⁻¹ (root mean square). So small a cell describes the lowest band poorly, and overstates a localised mode's participation ratio.", "columns": ["per cent of the modes", "their mean diffusivity in mm²/s", "per cent of the conductivity at 300 K", "their mean participation ratio at Γ", "per cent of the infrared intensity at Γ, by the Born charges of cell 4"], "by_wavenumber_per_cm": {"0 to 200": [5.5, 1.586, 31.5, 0.33, 0.8], "200 to 400": [23.0, 0.64, 46.7, 0.36, 2.6], "400 to 600": [18.4, 0.337, 15.3, 0.31, 8.4], "600 to 800": [23.0, 0.141, 5.2, 0.23, 56.3], "800 to 1000": [17.0, 0.074, 1.3, 0.11, 23.9], "1000 to 1200": [4.7, 0.016, 0.1, 0.04, 4.3], "1200 to 1400": [1.3, 0.001, 0.0, 0.02, 1.2], "1400 to 1600": [0.4, 0.0, 0.0, 0.02, 0.1], "2000 to 2200": [0.8, 0.001, 0.0, 0.01, 1.7], "2200 to 2400": [0.3, 0.0, 0.0, 0.01, 0.0], "2800 to 3000": [2.3, 0.001, 0.0, 0.01, 0.3], "3000 to 3200": [3.2, 0.001, 0.0, 0.01, 0.3]}}, "run_times": ["r²SCAN+rVV10 relaxation, perturbation theory and Allen–Feldman sums in our DFT code, 5 runs (113 to 120 atoms): 506 to 648 s each on 16 vCPUs (AMD EPYC).", "r²SCAN+rVV10 relaxation, perturbation theory with a field and Allen–Feldman sums in our DFT code (119 atoms): 706 s on 16 vCPUs (AMD EPYC)."]}